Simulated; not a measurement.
{"formula": "C8H18N4O3", "space_group": "C2/c", "property": "refractive index and optical absorption", "method": {"name": "r²SCAN+rVV10 by independent particles, moved to HSE06's gap, without excitons, local fields, phonons or spin–orbit coupling", "program": "dft", "known_error": "In our tests on three crystals of molecules or rare-gas atoms the refractive index was 6 to 9% too high, partly because their relaxed cells are denser than the measured ones."}, "notes": ["The onsets rest on HSE06's gap, which is too narrow in such crystals, and leave out excitons, which lower a real edge and so take back much of that error, or reverse it. In our two tests, that gap lay 0.3 and 0.4 eV above the measured edge of absorption.", "The remaining notes are on the crystal's structure and ground state.", "In a crystal of molecules, the gap in r²SCAN+rVV10 was typically 35 to 45% narrower than by G₀W₀ in our tests."], "structure": {"cell": {"a": 18.894, "b": 4.6, "c": 12.362, "beta": 115.49}, "sites": [["C", "8f", 0.0655, 0.1716, 0.0597], ["C", "8f", 0.1302, 0.0773, 0.4566], ["C", "8f", 0.145, 0.2243, 0.164], ["C", "8f", 0.2076, 0.0208, 0.5638], ["H", "8f", 0.0016, 0.4666, 0.1898], ["H", "8f", 0.0181, 0.0291, 0.6595], ["H", "8f", 0.0506, 0.3584, -0.0017], ["H", "8f", 0.1178, 0.0986, 0.8903], ["H", "8f", 0.132, 0.2835, 0.4139], ["H", "8f", 0.1442, 0.432, 0.2062], ["H", "8f", 0.1585, 0.0478, 0.23], ["H", "8f", 0.222, 0.2042, 0.6265], ["H", "8f", 0.254, -0.0091, 0.5348], ["O", "4e", 0, 0.6047, 0.25], ["O", "8f", 0.2045, 0.2418, 0.1233], ["N", "8f", 0.0055, 0.1471, 0.1029], ["N", "8f", 0.0689, 0.0971, 0.4982]], "relaxed_in": "r²SCAN+rVV10", "starting_structure": "a measured one from the Crystallography Open Database"}, "values": {"refractive_index_at_long_wavelengths": 1.63, "electronic_permittivity": 2.65, "refractive_index_at_589_nm": 1.64, "refractive_index_at_589_nm_by_polarisation": {"at 58° from a": 1.63, "along b": 1.64, "at 32° from c": 1.66}, "birefringence_at_long_wavelengths": 0.026, "birefringence_at_589_nm": 0.026, "abbe_number": 67, "onset_of_direct_absorption_at_1_per_μm_eV": 6.57, "onset_above_band_gap_eV": 0.3, "onset_of_direct_absorption_at_10_per_μm_eV": 7.15, "direct_absorption_at_589_nm_per_μm": 0, "efficiency_of_an_ideal_solar_cell_0.5_μm_thick_by_direct_absorption_percent": 0.0}, "ground_state": {"method": "r²SCAN+rVV10", "program": "dft", "energy_above_hull_meV_per_atom": 242, "magnetic_order": "none"}, "notes_on_the_results": {"notes": ["Every transition is moved up by 1.17 eV, which makes the least direct gap 6.43 eV, as in HSE06. The band gap in HSE06 is 6.26 eV, and without phonons nothing is absorbed between the two.", "The transition across r²SCAN+rVV10's least direct gap, at Γ, is forbidden or nearly so: its Kane energy 2|p|²/m is under 0.01 eV. The first transition at that point whose mean Kane energy is 1 eV or more lies 0.21 eV higher.", "Some polarisation reaches 1 per μm at 6.54 eV, and at 6.83 eV all of them do, a spread of 0.29 eV. The first polarisation lies along b and the last perpendicular to the bc plane, 90° apart.", "Up to 13 eV, the mean ε₂, smoothed by 0.1 eV, has a peak of 1.5 at 9.5 eV.", "The remaining notes are on the crystal's structure and ground state.", "Its volume ends 5% smaller than in the measured structure from which it began. The calculation leaves out thermal and zero-point expansion."]}, "run_times": {"this_property": ["HSE06 single point with band energies (66 atoms, 16 k-points, bands at 4 k-points): 17 s on 16 vCPUs (AMD EPYC).", "r²SCAN+rVV10 single point with independent-particle optics (66 atoms, 36 k-points, 223 bands, k·p interpolation between the k-points): 31 s on 16 vCPUs (AMD EPYC).", "r²SCAN+rVV10 single point with independent-particle optics (66 atoms, 36 k-points, 1 k-point for the optics, 97 empty bands): 19 s on 16 vCPUs (AMD EPYC).", "Together these used 18 vCPU-minutes."]}}